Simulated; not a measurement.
{"formula": "Ni2CrSe4", "space_group": "P-1", "property": "electric field gradients and quadrupole couplings", "method": {"name": "r²SCAN", "program": "our DFT code", "known_error": "In our tests on 74 crystals, none a known magnet or with a U, 83 quadrupole couplings lay typically 10% from the measured ones, but small ones can be far off, and in four salts with nearly degenerate d orbitals Fe's Mössbauer splittings were mostly 1.6 to 3 times too large."}, "notes": ["The gradients are for atoms at rest. Vzz is the tensor's principal value of largest size. A coupling is the size of eQVzz/h, for the isotope's tabulated quadrupole moment Q (Stone, IAEA, INDC(NDS)-0833, 2021). A site's number counts its element's sites in the structure's order.", "The gradient at Ni is less sure than the known error says. In our repeats of gradients over 0.3 × 10²¹ V/m² that passed our other checks, our DFT code's and VASP's sizes differed by over a quarter at 17 of 48 sites of Ni and 12 of 44 of Ir, against 4% of all others.", "The gradients are those of the magnetic state, whose order, uneven filling of the orbitals or slight distortion can give a site a gradient or an asymmetry that the structure's symmetry forbids. Where it makes a site's atoms differ, the largest is given. An NQR line leaves out the hyperfine field of that order, which would split it.", "The remaining notes are on the crystal's structure and ground state.", "Without a U, r²SCAN can turn an insulating sulfide or selenide with moments into a metal, as r²SCAN did GaV₄S₈ in our tests, though most such metals had no gap in HSE06 either.", "r²SCAN can give a metal moments that are too large, or that the real one lacks, and can choose the wrong order."], "caution": "Some of these results are doubtful; see the notes after them.", "structure": {"cell": {"a": 3.692, "b": 6.409, "c": 6.241, "alpha": 63.41, "beta": 87.12, "gamma": 76.12}, "sites": [["Ni", "2i", 0.3194, 0.4637, 0.296], ["Cr", "1a", 0, 0, 0], ["Se", "2i", 0.1096, 0.7489, 0.4529], ["Se", "2i", 0.3938, 0.2568, 0.0378]], "relaxed_in": "r²SCAN", "starting_structure": "a calculated one from the Alexandria database"}, "values": {"sites": {"Ni": {"Vzz_1e21_V_per_m2": 3.97, "asymmetry": 0.13, "isotope": "61Ni", "quadrupole_coupling_size_MHz": 15.5, "highest_NQR_line_MHz": 7.8}, "Cr": {"Vzz_1e21_V_per_m2": -0.96, "asymmetry": 0.48, "Vzz_axis": "at 24° to its shortest bond (to Se)", "isotope": "53Cr", "quadrupole_coupling_size_MHz": 3.49, "highest_NQR_line_MHz": 1.81}, "Se1": {"Vzz_1e21_V_per_m2": 4.28, "asymmetry": 0.5}, "Se2": {"Vzz_1e21_V_per_m2": -5.34, "asymmetry": 0.39}}}, "ground_state": {"method": "r²SCAN", "program": "our DFT code", "energy_above_hull_meV_per_atom": 56, "magnetic_order": "antiferromagnetic"}, "notes_on_the_results": {"notes": ["By Löwdin's projections, Cr's d orbitals hold 4.83 electrons, and dxy + dx²−y² − (dxz + dyz)/2 − dz² is 0.00, with z along the axis of Vzz. These counts move charge from anions to cations, so they compare only between sites with like neighbours, and to about 0.03 electron. A positive imbalance makes Vzz more positive, but uneven p orbitals, which aren't counted, often outweigh it.", "At Ni, Se1 and Se2, a coarser mesh of k-points may change the gradient by up to a quarter, or by 0.04 × 10²¹ V/m² where it is small.", "The remaining notes are on the crystal's structure and ground state.", "Another structure of this formula, one from Alexandria in space group Imma, lies 33 meV per atom below the crystal."]}, "run_times": {"this_property": ["Our DFT code, r²SCAN single point with electric field gradients, 2 runs (14 atoms, spin-polarised): 99 s (364 k-points) and 2.4 min (850 k-points) on 16 vCPUs (AMD EPYC).", "Our DFT code, r²SCAN single point (14 atoms, 384 k-points, spin-polarised): 1.7 min on 16 vCPUs (AMD EPYC).", "Together these used 91 vCPU-minutes."]}}